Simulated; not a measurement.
{"formula": "YbHg2", "space_group": "P6/mmm", "property": "plasma frequency and Fermi velocity", "method": {"name": "r²SCAN", "program": "The DFT code and BoltzTraP2 26.3.1", "known_error": "In our tests on 28 metals, its plasma frequencies missed the measured ones by 13% in the median and were mostly too high, most of all in the magnets Fe and FeSn, at 1.7 and 2.6 times the measured."}, "notes": ["BoltzTraP2 interpolated the bands from 2234 irreducible k-points. The sums over the Fermi surface are at 300 K, without spin–orbit coupling. The plasma frequency is Drude's, unscreened. All electrons are taken to have one mean free path λ, which isn't calculated. Correlations that make electrons heavier are left out.", "The remaining notes are on the crystal's structure and ground state.", "A measured crystal that otherwise matches it is reported with a distortion to a lower symmetry, which the calculated one lacks.", "r²SCAN binds trivalent Yb too weakly, by about 0.6 eV for each Yb atom beyond its usual error, and divalent YbCl₂ by 0.4, in our tests against measurement. It also puts Yb's filled 4f levels too high, which narrows the gap of a compound of divalent Yb or closes it."], "caution": "The crystal's structure or ground state is in some doubt; see the notes after the results.", "values": {"plasma_frequency_eV": 4.16, "rms_fermi_velocity_1e5_m_per_s": 4.81, "resistivity_times_mean_free_path_1e-16_ohm_m2": 14.6, "lowest_plasma_frequency_eV": 3.73, "highest_plasma_frequency_eV": 4.91, "resistivity_times_mean_free_path_along_best_axis_1e-16_ohm_m2": 11.8, "resistivity_times_mean_free_path_along_worst_axis_1e-16_ohm_m2": 16.5}, "structure": {"cell": {"a": 4.908, "c": 3.496}, "sites": [["Yb", "1a", 0, 0, 0], ["Hg", "2d", "1/3", "2/3", 0.5]], "relaxed_in": "r²SCAN", "starting_structure": "a measured one from the Crystallography Open Database"}, "ground_state": {"method": "r²SCAN", "program": "dft", "energy_above_hull_meV_per_atom": 0, "magnetic_order": "none"}, "notes_on_the_results": {"notes": ["The plasma frequency is 3.73 eV in the ab plane and 4.91 along c, with a root mean square of 4.16. On their own k-mesh, these sums have 0.70 states per eV and atom at the Fermi level.", "The resistivity times λ is 16.5 × 10⁻¹⁶ Ω m² in the ab plane and 11.8 along c, with a harmonic mean of 14.6.", "The remaining notes are on the crystal's structure and ground state.", "The crystal's relaxation began in space group P-3m1 with 3 atoms in the primitive cell, and ended within 0.03 Å of the higher symmetry of space group P6/mmm.", "Spin–orbit coupling takes the ground state's density of states at the Fermi level from 0.73 to 1.59 per eV per atom. So large a change may come from a sharp peak, and is then unreliable."]}, "run_times": {"this_property": ["r²SCAN single point with band energies, 6 runs (3 atoms, 704 k-points): from 11 s (bands at 119 k-points) to 49 s (bands at 846 k-points) on 4 vCPUs (AMD EPYC), summing to 2.3 min.", "r²SCAN single point with band energies, 2 runs (3 atoms, 704 k-points, bands at 1,117 k-points): 12 to 15 s each on 16 vCPUs (AMD EPYC).", "BoltzTraP2, band interpolation and Boltzmann transport, 4 runs (3 atoms, 11 bands): from 31 s (303 irreducible k-points) to 76 s (2,234 irreducible k-points) on 4 vCPUs (AMD EPYC), summing to 3.0 min.", "Together these used 28 vCPU-minutes."]}}